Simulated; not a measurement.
{"formula": "V2(PO4)3", "space_group": "P-1", "property": "phonon spectrum", "method": {"name": "harmonic phonons by finite displacements in r²SCAN+U", "program": "The DFT code for the forces and phonopy 4.13 for the interpolation, with our own scripts for the force constants and sums", "known_error": "In our tests of r²SCAN on magnetic insulators, mostly with a U, the highest optical frequency at Γ, without any longitudinal shift, was typically 1% from the measured one and at worst 35% (17 crystals), and the entropy, which lacks the spins' part, up to 22% too low (4)."}, "notes": ["The force constants are from frozen waves at 8 distinct wavevectors, on a superlattice that is at least 16 Å across.", "The LO–TO splitting is from Born charges and ε∞ found by perturbation theory with PBEsol+U, on the crystal as relaxed in PBEsol+U, with a U of 2.4 eV on V, so the longitudinal modes and the highest frequency are less sure than the rest.", "The optical frequencies at Γ are without the shift of the longitudinal modes.", "The sums over the modes are given whether or not the crystal survives to each temperature, and leave out anharmonicity, thermal expansion and the spins' part.", "An instability between the calculated wavevectors could be missed, as could a weak one to a uniform strain.", "The Debye temperature is that of a Debye spectrum with the same mean frequency, and can lie far from the usual one, which rests on the sound waves.", "The dispersion's lines are in the reciprocal axes of the conventional cell, and run from Γ up to the wave that doubles the primitive cell. A point with * is interpolated, which is least sure for the lowest branches, and can make a real mode imaginary. At ζ = 0 the longitudinal modes have their shift for that direction. Only the lowest and the highest modes are listed, and … stands for the rest.", "Wavevectors q are in the reciprocal axes of the conventional cell.", "The remaining notes are on the crystal's structure and ground state.", "r²SCAN+U can choose the wrong magnetic order, or give one to a crystal that really has none.", "A U can give moments to a compound with one d electron that really has none, as it does the metal SrVO₃, and VO₂, whose ions really pair.", "With a U, an order of the d orbitals can distort a crystal far more than it really does."], "caution": "Some of these results are doubtful; see the notes after them.", "values": {"has_imaginary_modes": false, "highest_frequency_cm-1": 1219, "optical_frequencies_at_gamma_cm-1": [59, 74, 113, 128, 129, 140, 148, 154, 163, 163, 170, 174, 179, 184, 185, 196, 197, 201, 223, 227, 239, 242, 249, 251, 265, 266, 279, 280, 284, 297, 298, 303, 308, 311, 318, 322, 331, 333, 337, 338, 349, 358, 367, 371, 378, 378, 382, 410, 418, 422, 426, 432, 451, 455, 455, 459, 501, 528, 533, 538, 539, 548, 550, 569, 573, 581, 582, 588, 602, 616, 629, 630, 654, 660, 671, 882, 891, 906, 910, 932, 942, 963, 971, 975, 984, 1016, 1038, 1044, 1062, 1068, 1071, 1073, 1074, 1079, 1097, 1103, 1177, 1186, 1210], "highest_longitudinal_frequency_at_gamma_cm-1": 1217, "frequencies_at_zone_boundary_cm-1": {"q = (0, 1/2, 0)": [47, 71, 78, 78, 87, 104, 108, 121, 127, 132, 132, 142, 158, 160, 172, 190, 199, 201, 212, 219, 224, 229, 235, 238, 247, 249, 256, 257, 260, 275, 277, 280, 282, 297, 298, 308, 311, 311, 325, 328, 339, 345, 347, 350, 364, 371, 376, 379, 396, 398, 414, 419, 435, 437, 442, 446, 454, 455, 461, 470, 536, 544, 546, 547, 555, 562, 569, 571, 585, 588, 592, 600, 634, 635, 640, 641, 654, 666, 884, 891, 909, 922, 929, 962, 970, 977, 986, 989, 1034, 1038, 1043, 1062, 1068, 1072, 1073, 1082, 1086, 1102, 1166, 1186, 1194, 1216], "q = (1/2, 1/2, 1/2)": [52, 61, 69, 84, 86, 108, 112, 117, 125, 132, 142, 146, 153, 158, 172, 186, 192, 202, 213, 218, 225, 226, 237, 239, 243, 246, 249, 263, 269, 276, 277, 279, 282, 297, 300, 303, 306, 322, 329, 331, 342, 343, 350, 351, 355, 369, 373, 380, 392, 402, 408, 409, 432, 434, 444, 446, 451, 455, 471, 482, 539, 540, 546, 549, 560, 566, 566, 569, 575, 579, 602, 610, 632, 633, 641, 642, 655, 660, 892, 892, 904, 924, 945, 955, 968, 981, 987, 988, 1028, 1046, 1055, 1064, 1068, 1072, 1078, 1082, 1083, 1103, 1164, 1185, 1188, 1205], "q = (1/2, 0, 0)": [56, 65, 76, 77, 90, 109, 109, 114, 121, 124, 135, 149, 158, 161, 175, 183, 194, 207, 212, 215, 217, 227, 237, 240, 243, 247, 249, 262, 273, 273, 276, 280, 290, 297, 301, 304, 316, 318, 319, 330, 339, 341, 344, 353, 362, 362, 375, 376, 399, 404, 413, 416, 431, 437, 446, 448, 452, 454, 463, 468, 535, 544, 551, 551, 560, 563, 565, 571, 577, 582, 596, 601, 634, 638, 645, 646, 651, 660, 891, 898, 908, 915, 940, 943, 962, 974, 975, 1015, 1031, 1032, 1061, 1063, 1066, 1069, 1078, 1081, 1088, 1103, 1164, 1181, 1192, 1210], "q = (1/2, 0, 1/2)": [67, 72, 83, 92, 100, 101, 114, 120, 128, 132, 133, 139, 140, 146, 153, 167, 168, 185, 197, 219, 219, 224, 236, 238, 250, 259, 262, 266, 274, 282, 293, 294, 299, 301, 304, 311, 318, 321, 322, 329, 334, 336, 344, 354, 358, 368, 374, 387, 393, 398, 399, 409, 422, 430, 445, 449, 452, 454, 472, 478, 534, 538, 543, 543, 556, 562, 567, 575, 584, 585, 590, 596, 618, 629, 645, 652, 657, 664, 892, 893, 901, 916, 939, 957, 968, 968, 985, 1015, 1035, 1040, 1063, 1065, 1067, 1071, 1077, 1077, 1084, 1101, 1153, 1180, 1190, 1217], "q = (0, 1/2, 1/2)": [68, 77, 81, 90, 98, 102, 108, 123, 128, 131, 134, 135, 136, 148, 159, 166, 169, 184, 195, 222, 224, 234, 236, 240, 241, 259, 263, 266, 272, 275, 281, 297, 299, 301, 308, 317, 318, 320, 329, 330, 334, 336, 336, 357, 359, 368, 379, 381, 388, 395, 396, 400, 426, 426, 447, 450, 456, 460, 464, 480, 532, 537, 540, 551, 554, 557, 568, 576, 579, 580, 593, 604, 617, 632, 644, 652, 659, 661, 882, 891, 905, 924, 941, 962, 964, 971, 985, 1000, 1026, 1037, 1050, 1061, 1070, 1071, 1078, 1079, 1085, 1104, 1171, 1175, 1195, 1210], "q = (0, 0, 1/2)": [74, 76, 88, 91, 96, 103, 110, 111, 115, 125, 146, 147, 153, 162, 180, 182, 190, 199, 207, 220, 222, 222, 231, 236, 237, 249, 253, 262, 262, 275, 284, 286, 291, 292, 306, 310, 314, 320, 321, 324, 329, 334, 352, 355, 358, 366, 386, 387, 393, 395, 396, 414, 434, 438, 438, 441, 443, 453, 486, 500, 537, 543, 545, 548, 557, 557, 572, 577, 578, 582, 588, 594, 639, 642, 643, 648, 649, 660, 883, 891, 905, 912, 932, 948, 971, 973, 979, 1019, 1024, 1040, 1062, 1063, 1069, 1072, 1078, 1079, 1086, 1103, 1148, 1171, 1202, 1218], "q = (1/2, 1/2, 0)": [75, 75, 82, 89, 93, 99, 115, 118, 124, 126, 134, 138, 138, 151, 162, 163, 169, 184, 187, 217, 227, 236, 240, 243, 248, 253, 258, 262, 268, 283, 285, 297, 298, 298, 307, 308, 314, 315, 328, 332, 336, 343, 346, 347, 356, 364, 373, 381, 396, 398, 403, 411, 428, 437, 440, 444, 449, 458, 463, 479, 527, 538, 543, 548, 554, 559, 567, 575, 580, 584, 595, 599, 622, 632, 645, 649, 658, 661, 891, 905, 910, 915, 933, 953, 966, 969, 988, 990, 1027, 1036, 1061, 1064, 1072, 1074, 1074, 1077, 1082, 1105, 1155, 1186, 1189, 1216]}, "dispersion_cm-1": {"(ζ, 0, 0)": {"ζ = 0": [0, 0, 0, 59, 74, 113, 128, 130, 140, 148, 154, 163, 163, 170, 175, 179, 184, "…", 1103, 1146, 1182, 1186, 1210], "ζ = 1/4*": [40, 57, 64, 76, 79, 99, 113, 121, 126, 140, 148, 152, 159, 165, 172, "…", 1102, 1154, 1183, 1189, 1211], "ζ = 1/2": [56, 65, 76, 77, 90, 109, 109, 114, 121, 124, 135, 149, 158, 161, 175, "…", 1103, 1164, 1181, 1192, 1209]}, "(0, ζ, 0)": {"ζ = 0": [0, 0, 0, 59, 74, 113, 128, 129, 140, 148, 154, 163, 163, 170, 174, 179, 184, "…", 1103, 1151, 1186, 1197, 1214], "ζ = 1/4*": [39, 54, 68, 74, 75, 107, 118, 119, 129, 137, 141, 152, 158, 162, 175, "…", 1103, 1158, 1186, 1196, 1215], "ζ = 1/2": [47, 71, 78, 78, 87, 104, 108, 121, 127, 132, 132, 142, 158, 160, 172, "…", 1102, 1166, 1186, 1194, 1216]}, "(0, 0, ζ)": {"ζ = 0": [0, 0, 0, 59, 74, 113, 128, 130, 140, 148, 154, 163, 163, 170, 174, 179, 184, "…", 1103, 1121, 1186, 1196, 1213], "ζ = 1/4*": [46, 48, 53, 74, 87, 106, 114, 122, 140, 147, 151, 154, 156, 159, 171, "…", 1103, 1134, 1181, 1199, 1216], "ζ = 1/2": [74, 76, 88, 91, 96, 103, 110, 111, 115, 125, 146, 147, 153, 162, 180, "…", 1103, 1148, 1171, 1202, 1218]}}, "density_of_states": {"bin_width_cm-1": 100, "percent_of_modes": [5, 13, 15, 15, 10, 11, 6, 0, 2, 7, 9, 4, 1]}, "mean_frequency_cm-1": 508, "mean_frequency_by_element_cm-1": {"V": 338, "P": 624, "O": 507}, "debye_temperature_of_the_mean_frequency_K": 974, "widest_gap_cm-1": 211, "branch_groups": [{"branches": 60, "range_cm-1": [0, 505], "kinetic_energy_percent": {"O": 74, "V": 16}}, {"branches": 18, "range_cm-1": [526, 671], "kinetic_energy_percent": {"O": 56, "P": 33, "V": 11}}, {"branches": 20, "range_cm-1": [882, 1105], "kinetic_energy_percent": {"O": 74, "P": 25}}, {"branches": 4, "range_cm-1": [1121, 1219], "kinetic_energy_percent": {"O": 68, "P": 32}}], "zero_point_energy_meV_per_atom": 94.5, "vibrational_free_energy_meV_per_atom": {"50 K": 94, "100 K": 93, "200 K": 87, "298 K": 74, "600 K": 5, "1000 K": -137}, "vibrational_entropy_J_per_K_mol_atoms": {"50 K": 0.9, "100 K": 3.4, "200 K": 9.4, "298 K": 15.0, "600 K": 28.2, "1000 K": 39.7}, "isochoric_heat_capacity_J_per_K_mol_atoms": {"50 K": 2.0, "100 K": 5.7, "200 K": 12.0, "298 K": 15.9, "600 K": 21.4, "1000 K": 23.5}, "isochoric_specific_heat_at_298_K_J_per_g_K": 0.698, "mean_on_site_force_constant_N_per_m": {"V": 450, "P": 922, "O": 349}, "rms_displacement_along_one_axis_at_298_K_Å": {"V": 0.068, "P": 0.069, "O": 0.103}, "rms_displacement_along_one_axis_at_0_K_Å": {"V": 0.038, "P": 0.04, "O": 0.06}, "rms_displacement_by_axis_at_298_K_Å": {"V": {"a": 0.067, "b": 0.066, "c": 0.07}, "P": {"a": 0.067, "b": 0.067, "c": 0.073}, "O": {"a": 0.101, "b": 0.101, "c": 0.106}}}, "structure": {"cell": {"a": 8.287, "b": 8.318, "c": 8.599, "alpha": 61.4, "beta": 61.51, "gamma": 60.28}, "sites": [["V", "2i", 0.1398, 0.1332, 0.0838], ["V", "2i", 0.3541, 0.3627, 0.4271], ["P", "2i", 0.0234, 0.4673, 0.2538], ["P", "2i", 0.2489, 0.9701, 0.751], ["P", "2i", 0.4684, 0.7507, 0.2512], ["O", "2i", 0.0087, 0.3636, 0.9224], ["O", "2i", 0.0917, 0.9044, 0.7712], ["O", "2i", 0.0993, 0.2742, 0.2169], ["O", "2i", 0.162, 0.5298, 0.5808], ["O", "2i", 0.1869, 0.4676, 0.2921], ["O", "2i", 0.1931, 0.9919, 0.9403], ["O", "2i", 0.2318, 0.1651, 0.5984], ["O", "2i", 0.2684, 0.9108, 0.235], ["O", "2i", 0.3735, 0.1846, 0.925], ["O", "2i", 0.4476, 0.8127, 0.7163], ["O", "2i", 0.4763, 0.5586, 0.2648], ["O", "2i", 0.488, 0.7434, 0.423]], "relaxed_in": "r²SCAN+U (U = 1 eV on V)", "starting_structure": "a calculated one from the Materials Project"}, "ground_state": {"method": "r²SCAN+U", "program": "dft", "energy_above_hull_meV_per_atom": 25, "magnetic_order": "ferromagnetic", "kind_of_order_is_decided_in_this_method": false}, "notes_on_the_results": {"notes": ["The zone's boundary is listed only where a wave doubles the cell. The softest mode there has 69% of its kinetic energy on O, 19% on P and 12% on V. O moves furthest.", "The forces are those of its calculated ferromagnetic order at 0 K.", "Its d or f orbitals are ordered, and how its modes split depends on which of their states the search found.", "The remaining notes are on the crystal's structure and ground state.", "The crystal's relaxation began in space group R-3c with 34 atoms in the primitive cell, and didn't keep that symmetry."]}, "run_times": {"this_property": ["r²SCAN+U single point, 154 runs (68 atoms, 96 k-points, spin-polarised): 3.1 to 20 min each on 16 vCPUs, summing to 16 h.", "r²SCAN+U single point, 306 runs (136 atoms, 48 k-points, spin-polarised): 4.8 to 22 min each on 32 vCPUs, summing to 57 h.", "PBEsol+U single point, 5 runs (spin-polarised): from 16 s (68 atoms, 12 k-points) to 82 s (34 atoms, 5×5×5 k-mesh) on 16 vCPUs, summing to 4.1 min.", "PBEsol+U search for the lowest filling of the orbitals (68 atoms, 4 k-points, spin-polarised, light settings): 6.7 min on 16 vCPUs (Intel Xeon).", "PBEsol+U relaxation (68 atoms, 24 k-points, spin-polarised, 9 steps): 2.8 min on 16 vCPUs (Intel Xeon).", "PBEsol+U single point with band energies, 3 runs (34 atoms, 5×5×5 k-mesh, spin-polarised): from 86 s (bands at 199 k-points) to 2.3 min (bands at 15 k-points) on 16 vCPUs (Intel Xeon), summing to 5.7 min.", "PBEsol+U DFPT permittivity and Born charges with their ground state (34 atoms, 5×5×5 k-mesh, further k-points of its own for the field's response, spin-polarised): 8.4 min on 16 vCPUs (AMD EPYC).", "phonopy, phonon spectrum and thermal properties from given force constants (34 atoms): 19 s on 4 vCPUs (AMD EPYC).", "phonopy, phonon density of states from given force constants (34 atoms): 8 s on 4 vCPUs (AMD EPYC).", "phonopy, phonon dispersion from given force constants (34 atoms): 2 s on 4 vCPUs (AMD EPYC).", "Together these used 2110 vCPU-hours."]}}